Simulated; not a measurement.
{"formula": "SrSc4Ni5", "space_group": "P4/mmm", "property": "relaxed structure and formation energy", "method": {"name": "r²SCAN", "program": "dft", "known_error": "On alloys and other crystals with few anions or none in our tests, it missed measured formation enthalpies by 0.05 eV per atom and volumes by 1.5% on average. Its competing phases and elements may have used any of our builds. Put on one zero, their energies agreed within 0.13 meV per atom in nine of ten, but about one magnetic run in fifty ended in another state."}, "notes": ["A learned potential took the relaxation's first steps, and DFT finished it. No distortion of lower symmetry was looked for, except any that an order of spins or orbitals brings, so the crystal may be unstable against one.", "The hull is built from a list of measured and predicted phases of these elements, in the same method. Most of those were relaxed by a learned potential and then loosely by DFT, which in a few left the potential's cell as it was.", "In our tests the cohesive energies of 22 transition metals missed by 0.4 eV per atom on average, and a compound carries its elements' errors in proportion.", "The states at the Fermi level are averaged over about 0.1 eV.", "A label such as Sc1 counts that element's sites, in the structure's order.", "Our list of phases has no other structure of this formula, so none was compared."], "values": {"formation_energy_eV_per_atom": -0.318, "energy_above_hull_meV_per_atom": 108, "cohesive_energy_eV_per_atom": 4.43, "band_gap_eV": 0.0, "states_at_fermi_level_per_eV_per_atom": 0.59, "unenhanced_sommerfeld_coefficient_mJ_per_K2_per_mol_of_atoms": 1.4, "density_g_per_cm3": 5.52, "volume_Å3_per_atom": 16.89, "magnetic_order": "none", "dimensions_of_bonding": 3, "is_polar": false, "nearest_neighbours_Å": {"Sc–Ni": 2.61, "Sr–Ni": 3.2}, "neighbours": {"Sr": "8 Ni at 3.20 Å and 4 Sr at 3.21 Å", "Sc1": "8 Ni (4 at 2.61 and 4 at 2.79 Å) and 5 Sc (1 at 3.10 and 4 at 3.21 Å)", "Sc2": "8 Ni (4 at 2.72 and 4 at 2.74 Å) and 6 Sc (1 at 3.08, 1 at 3.10 and 4 at 3.21 Å)", "Ni1": "8 Sc at 2.74 Å and 6 Ni (2 at 3.03 and 4 at 3.21 Å)", "Ni2": "4 Sc at 2.61 Å, 5 Ni (1 at 2.90 and 4 at 3.21 Å) and 4 Sr at 3.20 Å", "Ni3": "8 Sc (4 at 2.72 and 4 at 2.79 Å) and 6 Ni (1 at 2.90, 1 at 3.03 and 4 at 3.21 Å)"}, "shortest_distances_of_other_pairs_Å": {"Sr–Sc": 3.54}, "lowest_mixture_of_other_formulas": [{"formula": "ScNi", "space_group": "Pm-3m", "share_of_atoms": 0.6, "formation_energy_eV_per_atom": -0.466, "structure_is_from": "the Materials Project"}, {"formula": "ScNi2", "space_group": "Fd-3m", "share_of_atoms": 0.3, "formation_energy_eV_per_atom": -0.488, "structure_is_from": "the Materials Project"}, {"formula": "Sr", "share_of_atoms": 0.1}], "energy_above_that_mixture_meV_per_atom": 108}, "structure": {"cell": {"a": 3.213, "c": 16.36}, "sites": [["Sr", "1a", 0, 0, 0], ["Sc", "2g", 0, 0, 0.2164], ["Sc", "2g", 0, 0, 0.406], ["Ni", "1d", 0.5, 0.5, 0.5], ["Ni", "2h", 0.5, 0.5, 0.138], ["Ni", "2h", 0.5, 0.5, 0.315]], "relaxed_in": "r²SCAN", "before_relaxation": {"source": "a guess, made by putting other elements into a known structure and scaling its cell", "space_group": "P4/mmm", "cell": {"a": 3.233, "c": 16.45}, "sites": [["Sr", "1a", 0, 0, 0], ["Sc", "2g", 0, 0, 0.2137], ["Sc", "2g", 0, 0, 0.4057], ["Ni", "1d", 0.5, 0.5, 0.5], ["Ni", "2h", 0.5, 0.5, 0.1327], ["Ni", "2h", 0.5, 0.5, 0.3161]]}}, "notes_on_the_results": {"notes": ["The formation energy is relative to fcc Sr (ferromagnetic in r²SCAN, unlike the real metal; the moments lower that metal by about 8 meV per Sr atom), hcp Sc (ferromagnetic in r²SCAN, unlike the real metal; the moments lower that metal by about 40 meV per Sc atom) and ferromagnetic fcc Ni.", "No lower state came from starting with parallel spins."]}, "run_times": {"relaxation_and_ground_state": ["The learned potential PET-OMat, first guess at the structure, which DFT may not use (10 atoms): 8 s on 4 vCPUs (Intel Xeon).", "r²SCAN single point, 5 runs (10 atoms): from 17 s (256 k-points, light settings) to 39 s (256 k-points, spin-polarised, light settings) on 4 vCPUs (Intel Xeon), summing to 2.3 min.", "r²SCAN relaxation (10 atoms, 256 k-points, 5 steps): 6 s on 16 vCPUs (AMD EPYC).", "r²SCAN single point with band energies (10 atoms, 288 k-points, bands at 145 k-points): 9 s on 16 vCPUs (Intel Xeon).", "Together these used 14 vCPU-minutes."]}}